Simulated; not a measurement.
{"formula": "Y3Al2Sn4", "space_group": "C2/m", "property": "orbital make-up of the electronic states", "method": {"name": "r²SCAN, with Löwdin's projections of the states", "program": "our DFT code", "known_error": "In our tests on 61 crystals, our DFT code and VASP agreed within 0.05 eV on a centre and 1 point on a share nine times in ten, but another choice of orbitals often changes a share by 10 to 60% of itself, and typically moves a centre by 0.1 eV, or by 0.3 for an early metal's d and 0.7 for a metal's p."}, "notes": ["Our DFT code projects the states on free atoms' orbitals, made orthogonal by Löwdin's method, and our own script averages over energy, so counts and shares are approximate.", "A shell's centre is the mean energy of the middle 80% of its filled states, over all its element's atoms, and its marks are the means around their 10% and 90% points. Its count includes its share of the bonds, so a formally empty shell has one too.", "Energies are from the Fermi level, and states are counted down to −17 eV. A shell may have gaps between its marks, so its centre is a mean and needn't be a level. Weight in a distant band can pull a mark far out, and the centre too.", "Densities of states are of both spins, and are converged to about 5%, except beside narrow peaks and in dips. Those at the Fermi level are averaged over about 0.1 eV, so beside a steep edge they take in its tail.", "The rest of the states lies in shells that aren't named, such as most elements' outer s, or in no orbital, as between the atoms. Most metals' empty p shells aren't projected on, so their neighbours' counts and shares take in part of that weight.", "The d shell of Y is wide enough to take in part of the neighbours' states, so its weight in the filled states and at the Fermi level can be too high.", "These states are calculated without spin–orbit coupling, which would split Sn 5p."], "structure": {"cell": {"a": 15.922, "b": 4.502, "c": 6.961, "beta": 113.1}, "sites": [["Y", "2a", 0, 0, 0], ["Y", "4i", 0.13, 0, 0.6124], ["Al", "4i", 0.3303, 0, 0.0124], ["Sn", "4i", 0.2133, 0, 0.2441], ["Sn", "4i", 0.4896, 0, 0.6983]], "relaxed_in": "r²SCAN", "starting_structure": "a calculated one from the Alexandria database"}, "values": {"filled_shells": {"Y 4d": {"electrons_per_atom": 2.1, "centre_eV": -2.47, "lower_mark_eV": -6.9, "upper_mark_eV": -0.6}, "Al 3p": {"electrons_per_atom": 2.1, "centre_eV": -3.98, "lower_mark_eV": -8.6, "upper_mark_eV": -1.3}, "Sn 5s": {"electrons_per_atom": 1.3, "centre_eV": -7.66, "lower_mark_eV": -9.5, "upper_mark_eV": -3.5}, "Sn 5p": {"electrons_per_atom": 2.9, "centre_eV": -2.77, "lower_mark_eV": -5.7, "upper_mark_eV": -1.1}}, "states_at_the_fermi_level_per_eV_per_atom": 0.36, "mean_states_per_eV_per_atom_in_ranges_from_the_fermi_level": {"−1.5 to 0 eV": 0.36, "−0.3 to 0 eV": 0.31, "0 to 0.3 eV": 0.4, "0 to 1.5 eV": 0.59}, "shares_at_the_fermi_level_percent": {"Y 4d": 52, "Sn 5p": 26, "Al 3p": 10, "Sn 5s": 2, "the rest": 9}, "states_at_the_fermi_level_per_eV_per_atom_of_its_element": {"Y 4d": 0.56, "Al 3p": 0.16, "Sn 5s": 0.017, "Sn 5p": 0.21}}, "ground_state": {"method": "r²SCAN", "program": "our DFT code", "energy_above_hull_meV_per_atom": 51, "magnetic_order": "none"}, "notes_on_the_results": {"notes": ["Within 1.5 eV of the Fermi level the density of states, per eV and atom and averaged over about 0.1 eV, is highest (0.85) at +1.20 eV. Within 1.5 eV of the Fermi level it is lowest (0.23) at −0.40 eV."]}, "run_times": {"this_property": ["Our DFT code, r²SCAN single point with density of states (9 atoms, 384 k-points, 2,250-point k-mesh for the density of states): 36 s on 16 vCPUs (AMD EPYC)."]}}